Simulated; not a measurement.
{"title": "H₂S(g) → SH* + H*, at the two atoms of one dimer (bare Ge and bare Ge) on otherwise H-covered Ge(001)-2×1", "sort": "dissociative adsorption", "process": "epitaxy on Ge from the vapour, or its doping, pretreatment or contamination", "equation": "H₂S(g) → SH* + H*", "surface": "H-covered Ge(001)-2×1: rows of dimers, eight to a cell. Each dangling bond bears H, except at the reacting site. The site is the two atoms of one dimer (Ge and Ge), which are bare. What it costs to uncover a site isn't counted. In the equation, * marks a group on the surface.", "molecules": ["hydrogen sulfide"], "series": [{"series": "dissociative adsorption, as the reaction changes (crystal: Ge; face: (001)-2×1; cover of the other sites: H; at the two atoms of one dimer (bare Ge and bare Ge))", "what_changes": "the reaction", "here": "H₂S(g) → SH* + H*"}, {"series": "dissociative adsorption, as the crystal changes (reaction: H₂S(g) → SH* + H*; face: (001)-2×1; cover of the other sites: H; site: the two atoms of one dimer)", "what_changes": "the crystal", "here": "Ge, at the two atoms of one dimer (bare Ge and bare Ge)"}, {"series": "dissociative adsorption, as the cover of the other sites changes (reaction: H₂S(g) → SH* + H*; crystal: Ge; face: (001)-2×1; at the two atoms of one dimer (bare Ge and bare Ge))", "what_changes": "the cover of the other sites", "here": "H"}, {"series": "dissociative adsorption, as the face changes (reaction: H₂S(g) → SH* + H*; crystal: Ge; cover of the other sites: H)", "what_changes": "the face", "here": "(001)-2×1, at the two atoms of one dimer (bare Ge and bare Ge)"}], "method": {"slab": "The slab has 7 atomic layers, and was built at the bulk's r²SCAN+rVV10 lattice constants. Its lowest two layers are held, as is the underside's ending of H. The top's reconstruction and cover were chosen, and weren't tested against others. For this record DFT relaxed all but the 64 held atoms of the slab's 158 (Ge₁₁₂H₄₆), in a periodic cell of 16.00 by 16.00 Å at 90° (2.56 nm²) that is 25 Å high.", "dft": "Plane-wave PAW DFT in our DFT code, with a cutoff of 510 eV (around which the plane waves fade out), the single k-point (0.25, 0.25), Gaussian smearing of 0.02 eV and a dipole correction. Each gas is one molecule in a box, at the same cutoff. Structures were converged on r²SCAN+rVV10's own forces, to 0.03 eV/Å unless a doubt says otherwise, by our optimiser, in which a learned potential only chooses the next point. Each energy is then a single point with a search for lower electronic states, magnetic ones included. The values in HSE06-D3(BJ), rev-vdW-DF2 and RPBE are such single points on r²SCAN+rVV10's structures, and not those methods' own minima or saddles. RPBE has no dispersion term, so can put a state that dispersion binds, as it does a large adsorbed molecule, far too high.", "search": "Paths were searched with the potential PET-MAD (PET-MAD-S 1.6, learned from r²SCAN without spin), with D3(BJ) added. From 2 choices of reacting atoms it relaxed 104 poses with the bonds half made, tried to climb from 10 of them to saddles, and drove the bonds from 10 other starts, and found 20 paths, repeats included. 2 of the lowest paths were then tried in DFT. The record gives one that runs downhill from the gas if there is one, and otherwise the lowest, preferring those without side reactions. Each saddle has a negative curvature in DFT, and was followed down on both sides. A lower path, or another reaction altogether, may exist. Any barrier between the gas and the path's start wasn't searched for in DFT.", "clusters": "A value “on a cluster” is the slab's in HSE06-D3(BJ), plus the named method's less HSE06-D3(BJ)'s on H14Ge9S, which is cut from each structure around the reacting atoms, with H on its 12 cut bonds. A gas is its own cluster. Those runs are our DFT code's, all-electron and scalar-relativistic, with the functionals in x2c-TZVPPall with added diffuse functions, and with no counterpoise correction. Whatever the cluster leaves out, such as most of a molecule's binding by dispersion, stays the hybrid's. As a test of the cut, the change from r²SCAN+rVV10 to HSE06-D3(BJ) in the barrier differs by 0.01 eV between cluster and slab, or 6% of that value.", "zero_point_terms": "They are harmonic, from the vibrations of 9 atoms at and around the reacting bonds, with all the others held. Each is for r²SCAN+rVV10's own states, and needn't suit a method whose value is between others.", "warnings": "The optimiser's points go through the program's interface for dynamics, which can warn of a trajectory's energy whenever the search jumps to an unrelated structure. A real change of electronic state at a given structure shows against its single point, and is then listed as a doubt."}, "known_errors": ["This sort of step missed our check against measurements. Against 3 measured activation energies of hydrides' and HCl's sticking on Si(001) and Ge(001), with zero-point terms added and the lowest of our mechanisms for each, r²SCAN+rVV10 was off by 0.33 eV on average (98% of their mean size), and too low in each. On the same structures the error was 0.26 eV (77%) in HSE06-D3(BJ), 0.21 eV (62%) in rev-vdW-DF2, 0.19 eV (57%) in RPBE. An apparent activation energy of sticking is only a rough measure of the saddle's energy from the gas.", "In 94 random steps of this kind, a second search with two to four times the tries found a path more than 0.1 eV lower, or one with no barrier, in 6, where barriers averaged 1.0 eV. Six slower ones hadn't ended, and neither search can find a mechanism that wasn't among its routes.", "On our structures, mostly of non-metals, VASP's single points repeated 133 of r²SCAN+rVV10's barriers to 0.008 eV on average (1% of their mean size), and 159 reaction energies to 0.012 eV (1%). A finer k-mesh moved such values by under 0.01 eV on average (under 1%), and by 0.17 eV at most.", "Energies are electronic ones, extrapolated to no smearing, with no zero-point, thermal or entropy terms and no spin–orbit coupling. They hold for this slab and coverage, and the slab's size wasn't varied for this case."], "reacting_bonds": {"site_and_mechanism": "SH goes to a surface Ge atom and H to the other", "bonds_to_form": ["S159–Ge11", "H160–Ge12"], "bonds_to_break": ["S159–H160"]}, "outcome": "One saddle was found on the path.", "values": [{"quantity": "barrier", "definition": "The energy of the saddle less that of the path's start.", "eV": {"r²SCAN+rVV10": 0.2, "HSE06-D3(BJ)": 0.27, "rev-vdW-DF2": 0.28, "RPBE": 0.3, "ωB97M-V on a cluster": 0.5}, "agreement": "The slab's 3 methods with dispersion span 0.08 eV, or 40% of r²SCAN+rVV10's value.", "zero_point_term_to_add_eV": {"r²SCAN+rVV10": -0.09}}, {"quantity": "saddle's energy from the gas", "definition": "The energy of the saddle less that of the reactants apart. It's negative where the saddle lies below the gas's level.", "eV": {"r²SCAN+rVV10": -0.47, "HSE06-D3(BJ)": -0.45, "rev-vdW-DF2": -0.31, "RPBE": 0.07, "ωB97M-V on a cluster": -0.2}, "agreement": "The slab's 3 methods with dispersion agree on the sign, and span 0.16 eV, or 34% of r²SCAN+rVV10's value. RPBE, without dispersion, has the opposite sign to r²SCAN+rVV10.", "zero_point_term_to_add_eV": {"r²SCAN+rVV10": -0.02}}, {"quantity": "reverse barrier", "definition": "The energy of the saddle less that of the path's end.", "eV": {"r²SCAN+rVV10": 1.41, "HSE06-D3(BJ)": 1.45, "rev-vdW-DF2": 1.18, "RPBE": 1.24, "ωB97M-V on a cluster": 1.72}, "agreement": "The slab's 3 methods with dispersion span 0.27 eV, or 19% of r²SCAN+rVV10's value.", "zero_point_term_to_add_eV": {"r²SCAN+rVV10": -0.07}}, {"quantity": "adsorption energy", "definition": "The energy of the path's start less that of the reactants apart. It's negative where the gas binds, before it reacts. Only places near the reacting sites were searched.", "eV": {"r²SCAN+rVV10": -0.67, "HSE06-D3(BJ)": -0.72, "rev-vdW-DF2": -0.59, "RPBE": -0.23, "ωB97M-V on a cluster": -0.7}, "agreement": "The slab's 3 methods with dispersion agree on the sign, and span 0.13 eV, or 19% of r²SCAN+rVV10's value. RPBE, without dispersion, has the same sign as r²SCAN+rVV10.", "zero_point_term_to_add_eV": {"r²SCAN+rVV10": 0.07}}, {"quantity": "reaction energy", "definition": "The energy of the path's end less that of the reactants apart. It's negative where the step releases energy. The product is the minimum in which this path ends, and may not be the lowest.", "eV": {"r²SCAN+rVV10": -1.88, "HSE06-D3(BJ)": -1.9, "rev-vdW-DF2": -1.49, "RPBE": -1.17, "ωB97M-V on a cluster": -1.92}, "agreement": "The slab's 3 methods with dispersion agree on the sign, and span 0.41 eV, or 22% of r²SCAN+rVV10's value. RPBE, without dispersion, has the same sign as r²SCAN+rVV10.", "zero_point_term_to_add_eV": {"r²SCAN+rVV10": 0.05}}], "rate_constants": {"about": "log₁₀ of rates in s⁻¹ over one saddle at one site, by harmonic transition-state theory. Each takes its method's energies, and r²SCAN+rVV10's quantum vibrations of the atoms that the zero-point terms cover, with those under 50 cm⁻¹ raised to that. The spread is that of the methods with dispersion. It isn't the whole error, since tunnelling, other paths, anharmonic motion and the other atoms' entropy are left out. None is given where a barrier is too low for the theory, or from a molecule that the method binds by under 3kT. They haven't been checked against measurements, and aren't rates of growth or etching.", "tables": [{"of": "From the gas over the saddle. It's for a free site and an ideal gas at 1 Torr, and holds while adsorbed molecules mostly desorb again. None is given where they would mostly fill the site.", "rates": [{"celsius": 300, "log10_per_second": {"r²SCAN+rVV10": null, "HSE06-D3(BJ)": null, "rev-vdW-DF2": 4.8, "RPBE": 1.4, "ωB97M-V on a cluster": 3.8}}, {"celsius": 400, "log10_per_second": {"r²SCAN+rVV10": null, "HSE06-D3(BJ)": null, "rev-vdW-DF2": 4.4, "RPBE": 1.6, "ωB97M-V on a cluster": 3.6}}, {"celsius": 500, "log10_per_second": {"r²SCAN+rVV10": null, "HSE06-D3(BJ)": null, "rev-vdW-DF2": 4.1, "RPBE": 1.7, "ωB97M-V on a cluster": 3.4}}]}, {"of": "From the path's start over the saddle. The molecule can desorb instead, so this doesn't rank gases by how readily they react.", "rates": [{"celsius": 300, "log10_per_second": {"r²SCAN+rVV10": 10.9, "HSE06-D3(BJ)": 10.3, "rev-vdW-DF2": 10.2, "RPBE": 10.0, "ωB97M-V on a cluster": 8.3}, "spread_in_decades": 2.6}, {"celsius": 400, "log10_per_second": {"r²SCAN+rVV10": 11.1, "HSE06-D3(BJ)": 10.5, "rev-vdW-DF2": 10.5, "RPBE": null, "ωB97M-V on a cluster": 8.8}, "spread_in_decades": 2.3}, {"celsius": 500, "log10_per_second": {"r²SCAN+rVV10": 11.2, "HSE06-D3(BJ)": 10.7, "rev-vdW-DF2": 10.6, "RPBE": null, "ωB97M-V on a cluster": 9.2}, "spread_in_decades": 2.0}]}, {"of": "Backwards from the path's end over the saddle.", "rates": [{"celsius": 300, "log10_per_second": {"r²SCAN+rVV10": 0.8, "HSE06-D3(BJ)": 0.5, "rev-vdW-DF2": 2.8, "RPBE": 2.2, "ωB97M-V on a cluster": -2.0}, "spread_in_decades": 4.8}, {"celsius": 400, "log10_per_second": {"r²SCAN+rVV10": 2.6, "HSE06-D3(BJ)": 2.3, "rev-vdW-DF2": 4.3, "RPBE": 3.8, "ωB97M-V on a cluster": 0.2}, "spread_in_decades": 4.1}, {"celsius": 500, "log10_per_second": {"r²SCAN+rVV10": 3.9, "HSE06-D3(BJ)": 3.7, "rev-vdW-DF2": 5.4, "RPBE": 5.0, "ωB97M-V on a cluster": 1.8}, "spread_in_decades": 3.6}]}]}, "states": {"about": "All of these are r²SCAN+rVV10's, unless a key names another method. An atom's number is its place in the cell, and a bonded neighbour is any atom within about 1.3 times the sum of the covalent radii, which at a saddle can be a mere contact. Energies count from the surface before the step, with any arriving gas far away. An imaginary wavenumber is from DFT's curvature along a direction that the optimiser's model gave, so its size is a lower limit. Stiff vibrations are the harmonic ones above 1300 cm⁻¹, of the atoms around the reacting bonds alone. Bader's charges are left out where their basins were doubtful, and on a slab with covalent bonds between like atoms, where their signs can mislead. Löwdin's are on another scale, and are too positive by the electrons that their orbitals miss, as their mean shows. A slab's gap and edges are those of the whole thin slab at its k-points, surface states and underside included, so they aren't the material's own. Those points omit Γ, so they can overstate even the slab's gap, and serve only to compare states. Where a molecule has no bound empty level, its LUMO is a state of its box. The dipole is the whole cell's, and is positive where its positive end is on top.", "in_order": [{"state": "the surface before the step", "is": "a minimum", "bonded_neighbours_Å": {"Ge11": "Ge23 2.43, Ge27 2.44, Ge12 2.50", "Ge12": "Ge11 2.50, Ge28 2.52, Ge24 2.52"}, "loewdin_charges_e": {"Ge11": 0.21, "Ge12": -0.1, "mean of all atoms": 0.03}, "gap_eV": {"r²SCAN+rVV10": 1.12, "HSE06-D3(BJ)": 1.5}, "band_edges_from_the_vacuum_eV": {"r²SCAN+rVV10": {"highest_filled": -5.08, "lowest_empty": -3.97}, "HSE06-D3(BJ)": {"highest_filled": -5.24, "lowest_empty": -3.74}}, "dipole_e_Å": 0.15}, {"state": "the arriving gas", "is": "a molecule of H₂S", "lengths_Å": {"S159–H160": 1.34}, "stiff_vibrations_per_cm": [2704, 2718], "bonded_neighbours_Å": {"S159": "H160 1.34, H161 1.34", "H160": "S159 1.34"}, "loewdin_charges_e": {"S159": -0.18, "H160": 0.17, "mean of all atoms": 0.05}, "homo_lumo_gap_eV": {"r²SCAN+rVV10": 6.17, "HSE06-D3(BJ)": 6.45}}, {"state": "the path's start", "is": "a minimum", "energy_eV": -0.67, "lengths_Å": {"S159–Ge11": 2.57, "H160–Ge12": 3.37, "S159–H160": 1.35}, "stiff_vibrations_per_cm": [2615, 2628], "bonded_neighbours_Å": {"Ge11": "Ge27 2.46, Ge23 2.46, Ge12 2.56, S159 2.57", "Ge12": "Ge24 2.52, Ge28 2.52, Ge11 2.56", "S159": "H160 1.35, H161 1.35, Ge11 2.57", "H160": "S159 1.35"}, "loewdin_charges_e": {"Ge11": 0.14, "Ge12": -0.17, "S159": 0.11, "H160": 0.19, "mean of all atoms": 0.03}, "gap_eV": {"r²SCAN+rVV10": 1.71, "HSE06-D3(BJ)": 2.09}, "dipole_e_Å": 0.57}, {"state": "the saddle", "is": "a saddle", "energy_eV": -0.47, "lengths_Å": {"S159–Ge11": 2.45, "H160–Ge12": 1.97, "S159–H160": 1.59}, "angles_deg": {"H160–S159–Ge11": 73, "S159–H160–Ge12": 137}, "imaginary_wavenumber_per_cm": 654, "stiff_vibrations_per_cm": [2653], "bonded_neighbours_Å": {"Ge11": "Ge23 2.44, Ge27 2.44, Ge12 2.52, S159 2.45", "Ge12": "Ge24 2.48, Ge28 2.48, Ge11 2.52", "S159": "H161 1.35, H160 1.59, Ge11 2.45", "H160": "S159 1.59"}, "loewdin_charges_e": {"Ge11": 0.16, "Ge12": -0.13, "S159": -0.02, "H160": 0.1, "mean of all atoms": 0.03}, "gap_eV": {"r²SCAN+rVV10": 1.74, "HSE06-D3(BJ)": 2.13}, "dipole_e_Å": 0.3}, {"state": "the path's end", "is": "a minimum", "energy_eV": -1.88, "lengths_Å": {"S159–Ge11": 2.25, "H160–Ge12": 1.54, "S159–H160": 3.99}, "stiff_vibrations_per_cm": [2050, 2670], "bonded_neighbours_Å": {"Ge11": "S159 2.25, Ge27 2.45, Ge23 2.46, Ge12 2.51", "Ge12": "H160 1.54, Ge24 2.45, Ge28 2.45, Ge11 2.51", "S159": "H161 1.34, Ge11 2.25", "H160": "Ge12 1.54"}, "loewdin_charges_e": {"Ge11": 0.21, "Ge12": 0.08, "S159": -0.23, "H160": -0.01, "mean of all atoms": 0.03}, "gap_eV": {"r²SCAN+rVV10": 1.77, "HSE06-D3(BJ)": 2.16}, "dipole_e_Å": 0.11}]}, "structures": {"about": "Positions in Å of the reacting groups and the atoms that hold them, with the vacuum along +z. The slab is periodic in its plane, so two bonded atoms may be printed a cell apart. The minima and saddles are r²SCAN+rVV10's.", "the path's start": "Ge11 8.99 8.00 15.10; Ge12 11.46 8.00 15.76; Ge23 8.11 5.97 14.02; Ge24 11.88 6.12 14.13; Ge27 8.10 10.03 14.06; Ge28 11.88 9.88 14.14; S159 7.87 7.82 17.41; H160 9.03 7.93 18.08; H161 7.93 6.47 17.42", "the saddle": "Ge11 8.89 7.99 15.10; Ge12 11.36 8.00 15.57; Ge23 8.09 5.95 14.05; Ge24 11.90 6.07 14.11; Ge27 8.09 10.05 14.06; Ge28 11.90 9.94 14.12; S159 8.70 7.97 17.54; H160 10.25 7.99 17.20; H161 8.72 6.62 17.62", "the path's end": "Ge11 8.75 8.01 15.31; Ge12 11.26 8.00 15.33; Ge23 8.11 5.99 14.06; Ge24 11.89 6.00 14.07; Ge27 8.11 10.02 14.06; Ge28 11.89 10.00 14.07; S159 7.84 8.15 17.36; H160 11.79 8.00 16.78; H161 8.33 6.97 17.79"}, "run_times": ["relaxations with the learned potential PET-MAD and D3(BJ) (158 atoms): 27 s on 8 vCPUs (Intel Xeon).", "search for the step's paths with the learned potential PET-MAD and D3(BJ) (161 atoms): 1,858 s on 16 vCPUs (AMD EPYC).", "r²SCAN+rVV10 relaxation in our DFT code, with the learned potential PET-MAD choosing the steps, 4 runs (158 to 161 atoms): 154 to 866 s each on 16 vCPUs (Intel Xeon, Intel Xeon 6975P-C, Intel Xeon Platinum 8488C).", "r²SCAN+rVV10 single point in our DFT code, with a search for lower electronic states, 7 runs (158 to 161 atoms): 193 to 371 s each on 16 vCPUs (AMD EPYC, Intel Xeon).", "r²SCAN+rVV10 relaxation of a molecule in our DFT code, with the learned potential PET-MAD choosing the steps (3 atoms): 16 s on 8 vCPUs (AMD EPYC).", "r²SCAN+rVV10 single point of a molecule in our DFT code, with a search for lower electronic states (3 atoms): 17 s on 8 vCPUs (AMD EPYC).", "r²SCAN+rVV10 search for saddles and their ends in our DFT code, with the learned potential PET-MAD choosing the steps (161 atoms): 3,423 s on 16 vCPUs (AMD EPYC 9755).", "rev-vdW-DF2 single point of a molecule in our DFT code, with a search for lower electronic states (3 atoms): 11 s on 8 vCPUs (AMD EPYC).", "RPBE single point of a molecule in our DFT code, with a search for lower electronic states (3 atoms): 8 s on 8 vCPUs (AMD EPYC).", "HSE06-D3(BJ) single point of a molecule in our DFT code, with a search for lower electronic states (3 atoms): 14 s on 8 vCPUs (AMD EPYC).", "rev-vdW-DF2 single point in our DFT code, with a search for lower electronic states (158 atoms): 261 s on 16 vCPUs (AMD EPYC).", "RPBE single point in our DFT code, with a search for lower electronic states (158 atoms): 189 s on 16 vCPUs (AMD EPYC).", "HSE06-D3(BJ) single point in our DFT code, with a search for lower electronic states (158 atoms): 35 s on one H200.", "rev-vdW-DF2 single points on 3 structures in our DFT code, with a search for lower electronic states (161 atoms): 609 s on 16 vCPUs (AMD EPYC).", "RPBE single points on 3 structures in our DFT code, with a search for lower electronic states (161 atoms): 642 s on 16 vCPUs (AMD EPYC).", "a run of our DFT code that needed more memory (161 atoms): 936 s on 16 vCPUs (Intel Xeon).", "HSE06-D3(BJ) single points on 3 structures in our DFT code, with a search for lower electronic states (161 atoms): 11,421 s on 32 vCPUs (Intel Xeon).", "r²SCAN+rVV10 force constants by finite differences in our DFT code, 4 runs (158 to 161 atoms): 1,258 to 3,657 s each on 16 vCPUs (AMD EPYC, Intel Xeon).", "r²SCAN+rVV10 force constants by finite differences in our DFT code (3 atoms): 31 s on 8 vCPUs (AMD EPYC).", "single points of a molecule or a capped cluster in HSE06-D3(BJ), ωB97M-V, r²SCAN+rVV10, in a triple-zeta basis, in our DFT code, 2 runs (3 to 21 atoms): 4 to 43 s each on 8 vCPUs (AMD EPYC).", "single points of a molecule or a capped cluster in HSE06-D3(BJ), ωB97M-V, r²SCAN+rVV10, in a triple-zeta basis, in our DFT code, 3 runs (24 atoms): 31 to 78 s each on 16 vCPUs (AMD EPYC, Intel Xeon)."]}